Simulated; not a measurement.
{"formula": "NaTa3O8", "space_group": "Ibam", "property": "relaxed structure and formation energy", "method": {"name": "r²SCAN", "program": "dft", "known_error": "On oxides and halides in our tests, it missed measured formation enthalpies by 0.07 eV per atom and volumes by 1% on average. Its competing phases and elements may have used any of our builds. Put on one zero, their energies agreed within 0.13 meV per atom in nine of ten, but about one magnetic run in fifty ended in another state."}, "notes": ["A learned potential took the relaxation's first steps, and DFT finished it. No distortion of lower symmetry was looked for, except any that an order of spins or orbitals brings, so the crystal may be unstable against one.", "The values with spin–orbit coupling rest on a further run, with no atom moved. All the others leave it out.", "The hull is built from a list of measured and predicted phases of these elements, in the same method. Most of those were relaxed by a learned potential and then loosely by DFT, which in a few left the potential's cell as it was.", "In our tests the cohesive energies of 22 transition metals missed by 0.4 eV per atom on average, and a compound carries its elements' errors in proportion.", "A label such as Ta1 counts that element's sites, in the structure's order.", "The formation energy is relative to bcc Na, bcc Ta and O₂ molecules.", "A real form can lie above another if it is made at high pressure or temperature. DFT can also misrank two forms, as r²SCAN puts rutile above anatase, and hcp Co above bcc.", "In a wide-gap oxide of Ti, V, Nb, Ta, Mo or W, the gap in r²SCAN is typically 0 to 15% below the measured edge of absorption, by our tests."], "structure": {"cell": {"a": 7.244, "b": 10.411, "c": 7.024}, "sites": [["Na", "4a", 0, 0, 0.25], ["Ta", "4b", 0.5, 0, 0.25], ["Ta", "8j", 0.2395, 0.2628, 0], ["O", "8j", 0.0112, 0.8272, 0], ["O", "8j", 0.115, 0.4298, 0], ["O", "16k", 0.1947, 0.358, 0.2968]], "relaxed_in": "r²SCAN", "before_relaxation": {"source": "a measured one from the Crystallography Open Database", "space_group": "Ibam", "cell": {"a": 7.242, "b": 10.462, "c": 7.001}, "sites": [["Na", "4a", 0, 0, 0.25], ["Ta", "4b", 0.5, 0, 0.25], ["Ta", "8j", 0.2385, 0.2642, 0], ["O", "8j", 0.0098, 0.8258, 0], ["O", "8j", 0.1183, 0.4322, 0], ["O", "16k", 0.1926, 0.357, 0.2971]]}}, "values": {"formation_energy_eV_per_atom": -3.016, "energy_above_hull_meV_per_atom": 8, "cohesive_energy_eV_per_atom": 6.99, "band_gap_eV": 3.22, "gap_is_direct": false, "least_direct_gap_eV": 3.38, "density_g_per_cm3": 8.7, "volume_Å3_per_atom": 11.04, "magnetic_order": "none", "formation_energy_with_spin_orbit_eV_per_atom": -3.011, "band_gap_with_spin_orbit_eV": 3.21, "least_direct_gap_with_spin_orbit_eV": 3.37, "dimensions_of_bonding": 3, "is_polar": false, "nearest_neighbours_Å": {"Ta–O": 1.93, "Na–O": 2.52}, "neighbours": {"Na": "8 O (4 at 2.52 and 4 at 2.68 Å)", "Ta1": "8 O (4 at 2.07 and 4 at 2.08 Å)", "Ta2": "7 O (5 at 1.93 to 2.04 and 2 at 2.33 Å) [distorted TaO₇ pentagonal bipyramid]", "O1": "2 Ta at 1.93 and 2.04 Å (132° apart) and 2 Na at 2.52 Å", "O2": "3 Ta (1 at 1.96 and 2 at 2.08 Å)", "O3": "3 Ta (1 at 1.96, 1 at 2.07 and 1 at 2.33 Å, the nearest two 138° apart) and 1 Na at 2.68 Å"}, "shortest_distances_of_other_pairs_Å": {"Ta–Ta": 3.49, "Na–Na": 3.51, "Na–Ta": 3.57}, "lowest_mixture_of_other_formulas": [{"formula": "Na2Ta4O11", "space_group": "R-3c", "share_of_atoms": 0.708, "formation_energy_eV_per_atom": -2.994, "structure_is_from": "the Materials Project"}, {"formula": "Ta2O5", "space_group": "C2/c", "share_of_atoms": 0.292, "formation_energy_eV_per_atom": -3.09, "structure_is_by_analogy": true}], "energy_above_that_mixture_meV_per_atom": 6}, "measured": ["Measured at an unlisted temperature: a = 7.242 Å, b = 10.462 Å and c = 7.001 Å (Range et al., Angewandte Chemie, 1988; COD 9012848). The relaxed volume is 0.1% smaller. In the measured cell, the relaxed fractional coordinates put every atom within 0.04 Å of its measured place.", "Measured: volume 11.05 Å³/atom (diffraction)."], "notes_on_the_results": {"notes": ["Through its 8 O, Na shares edges with 2 Na and 10 Ta. Through its 8 O, Ta1 shares edges with 2 Na and 6 Ta, and corners with 4 Ta. Through its 7 O, Ta2 shares edges with 4 Na and 4 Ta, and corners with 4 Ta.", "The crystal lies 8 meV per atom above another structure of this formula, one built by analogy with a form of LiTa₃O₈, in space group C2/c. That structure has a formation energy of −3.023 eV per atom and 12.1 Å³ per atom, and is listed with 24 atoms in its primitive cell. On its own mesh of k-points, that structure's gap is 4.0 eV in r²SCAN.", "The relaxed crystal is itself among the listed phases, one from the Materials Project, and the Materials Project or the COD lists a sample in its space group.", "No moments survive from a start with parallel spins.", "The band gap is indirect, from Γ to the zone-boundary point k = (0, 1, 0). The least direct gap lies at a point near k = (0, 0.6, 0). Here k is in the reciprocal axes of the conventional cell."]}, "run_times": {"relaxation_and_ground_state": ["The learned potential PET-MAD, first guess at the structure, which DFT may not use (24 atoms): 14 s on 4 vCPUs (AMD EPYC).", "r²SCAN single point, 3 runs (24 atoms): from 5 s (3×3×3 k-mesh) to 21 s (144 k-points) on 4 vCPUs, summing to 37 s.", "r²SCAN relaxation (24 atoms, 48 k-points, 7 steps): 18 s on 4 vCPUs (Intel Xeon 6975P-C).", "r²SCAN single point with band energies, 2 runs (24 atoms, 48 k-points): 17 s (bands at 15 k-points) and 29 s (bands at 63 k-points) on 4 vCPUs (Intel Xeon).", "r²SCAN+SOC single point with band energies (24 atoms, 3×3×3 k-mesh, bands at 10 k-points): 26 s on 4 vCPUs (Intel Xeon 6975P-C).", "Together these used 9.4 vCPU-minutes."]}}